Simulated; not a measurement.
{"formula": "Al0.933Rh0.067P", "space_group": "F-43m", "property": "random alloy", "of": {"alloy": "Al1-xRhxP", "x": 0.067}, "method": {"name": "r²SCAN on a special quasirandom cell of 60 atoms, at 0 K and without the entropy of mixing; the gap is HSE06's without spin–orbit coupling, from that cell's highest filled level to its lowest empty one", "program": "The DFT code, and icet 4.0 for the arrangement", "known_error": "In our tests on 13 compounds of Ru, Rh or Os without moments, to which it gave under 2.3 eV, HSE06's gap was always wider than the measured one, by 0.35 eV on average."}, "notes": ["The gap is that of one small arrangement, whose outermost levels may lie on a few atoms, so it can differ in a larger cell.", "In our tests two codes' mixing energies differed by up to 1.3 meV per atom, which here would be 0.04 eV in the interaction parameter.", "The cell holds only 2 Rh atoms, so it is a rough stand-in for a random alloy.", "The distances are means over each shared site's 4 nearest atoms.", "The formation energy is relative to fcc Al, fcc Rh and black P (measured enthalpies usually start from red P or else from white P, which lies higher)."], "caution": "Some of these results are doubtful; see the notes after them.", "structure": {"cell": {"a": 5.463}, "sites": [[{"Al": 0.933, "Rh": 0.067}, "4a", 0, 0, 0], ["P", "4c", 0.25, 0.25, 0.25]], "relaxed_in": "r²SCAN", "starting_structure": "one between the relaxed AlP and RhP, both begun in the structure of AlP, which is a measured one from the Crystallography Open Database"}, "values": {"band_gap_eV": 0.6, "mixing_energy_meV_per_atom": 51.9, "interaction_parameter_eV_per_shared_site": 1.668, "formation_energy_eV_per_atom": -0.678, "density_g_per_cm3": 2.57, "volume_Å3_per_atom": 20.38, "volume_above_vegards_law_percent": 0.1, "mean_nearest_neighbour_distances_Å": {"Al–P": 2.37, "Rh–P": 2.29}}, "ground_state": {"method": "r²SCAN", "program": "dft", "energy_above_hull_meV_per_atom": 77}, "notes_on_the_results": {"notes": ["By a learned potential, RhP would distort in this structure and gain 99 meV per atom. Its energy and volume leave that out, while the alloy's cell was free to distort, so the mixing energy may be too low, and the departure from Vegard's law may be the distortion's.", "Among measured and predicted phases the hull is of AlP (F-43m), RhP2 (P2_1/c) and RhAl (Pm-3m), and lies 25 meV per atom below the end members in this structure, from which the mixing energy is taken.", "Neither end member was found to have moments, and the cell was calculated without spin. Another cell, which was started with parallel spins on Rh, gave a mixing energy of 51.9 meV per atom, at x = 0.0667.", "The structure is the supercell's average, in AlP's symmetry, and the atoms lie up to 0.17 Å from its sites. A learned potential took the relaxation's first steps, and DFT finished it."]}, "run_times": {"this_property": ["The learned potential PET-MAD, first guess at the structure, which DFT may not use, 2 runs (2 atoms): 13 to 14 s each on 4 vCPUs (AMD EPYC).", "r²SCAN single point, 2 runs (2 atoms): 3 s (6×6×6 k-mesh, spin-polarised) and 4 s (1,024 k-points) on 4 vCPUs (Intel Xeon).", "r²SCAN relaxation (2 atoms, 6×6×6 k-mesh, 4 steps): 3 s on 4 vCPUs (Intel Xeon).", "r²SCAN single point with band energies, 4 runs (2 atoms, 6×6×6 k-mesh): from 3 s (bands at 27 k-points) to 4 s (bands at 68 k-points) on 4 vCPUs (Intel Xeon), summing to 13 s.", "r²SCAN single point, 5 runs (2 atoms): from 4 s to 5 s (both of those: 12×12×12 k-mesh, spin-polarised, light settings) on 4 vCPUs (AMD EPYC), summing to 23 s.", "r²SCAN single point, 2 runs (60 atoms, 210 k-points): 3.5 min and 7.6 min (spin-polarised) on 16 vCPUs (AMD EPYC).", "r²SCAN relaxation, 4 runs (2 atoms): from 6 s (1,024 k-points, 2 steps) to 9 s (14×14×14 k-mesh, 4 steps) on 4 vCPUs (AMD EPYC), summing to 30 s.", "r²SCAN relaxation, 2 runs (60 atoms, 36 k-points): 69 s (5 steps) and 3.1 min (spin-polarised, 6 steps) on 16 vCPUs (AMD EPYC).", "r²SCAN single point with band energies (2 atoms, 11×11×11 k-mesh, bands at 199 k-points): 5 s on 4 vCPUs (AMD EPYC).", "r²SCAN single point with band energies, 3 runs (60 atoms, 3×3×3 k-mesh): from 53 s (bands at 15 k-points) to 2.1 min (bands at 94 k-points) on 16 vCPUs (AMD EPYC), summing to 4.0 min.", "The learned potential PET-OMat, relaxations of the shaken end members, with the choice of their supercell (60 atoms): 1.7 min on 4 vCPUs (AMD EPYC).", "icet and the learned potential PET-OMat, search for a special quasirandom structure, and its relaxation to start DFT from (60 atoms): 36 s on 4 vCPUs (AMD EPYC).", "r²SCAN relaxation, unconverged (60 atoms, 36 k-points, 6 steps): 1.9 min on 16 vCPUs (AMD EPYC).", "HSE06 single point with band energies, 3 runs (60 atoms, 8 k-points): from 69 s (bands at 2 k-points) to 3.4 min (bands at 17 k-points) on 32 vCPUs (AMD EPYC), summing to 7.6 min.", "Together these used 10 vCPU-hours.", "Its runs, timed or not, include those on its pure end members."]}}